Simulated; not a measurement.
{"formula": "Zr2ZnAl3", "space_group": "P6_3/mmc", "property": "optical response and colour of a metal", "method": {"name": "r²SCAN", "program": "dft", "known_error": "In our tests on 21 metals, its reflectance near 633 nm missed the measured one by 4 percentage points in the median, but by 19 to 28 in copper, TiN and AuAl₂, and in an earlier test by 38 in VN."}, "notes": ["The spectrum is that of independent particles, without local fields or spin–orbit coupling. The free electrons' damping isn't calculated, but taken as 0.1 eV. The transitions between bands are smeared by 0.1 eV, and their lifetimes, which would smooth peaks and dips, are left out.", "A reflectance is a flat surface's at normal incidence, and the colour is that of its mirror reflection in daylight. They and ε are means over polarisations. The film is free-standing and has that mean ε, and the sunlight is AM1.5G. The sphere is far smaller than the wavelength, and a value for a range is a mean over photon energy.", "These are the figures of the magnetic order that is given, and can change much with that order. The plasma energy and colour can be far off if the moments are false.", "The lowest plasmon is taken as the first energy at which ε₁ rises through zero with an ε₂ under 2, or under 5 if that zero is sharp. The strongest peak of energy loss can lie far higher. Over 8 eV ε₁ often grazes zero, so the plasmon can be many eV wide, and another zero could have counted. Its energy hasn't been tested against measurement."], "caution": "The crystal's structure or ground state is in some doubt; see the notes after the results.", "values": {"unscreened_plasma_energy_of_free_electrons_eV": 2.87, "least_unscreened_plasma_energy_over_polarisations_eV": 2.56, "polarisation_of_plasmon_and_onset": "along c", "lowest_plasmon_eV": 16.19, "interband_onset_eV": null, "reflectance_percent": {"450 nm": 52, "550 nm": 53, "633 nm": 55, "650 nm": 55}, "permittivity_at_633_nm": {"ε1": 4.4, "ε2": 24}, "interband_ε2": {"0.5 eV": 49, "0.75 eV": 41, "1 eV": 30, "1.25 eV": 29, "1.5 eV": 28, "2 eV": 23, "3 eV": 17, "5 eV": 13}, "colour_CIELAB": {"L*": 78, "a*": 0, "b*": 2, "C*": 2}, "sunlight_absorbed_by_an_opaque_piece_percent": 44, "daylight_through_a_10_nm_film_percent": 20, "width_of_hyperbolic_range_eV": 0.0, "absorption_of_a_small_sphere_in_water_um2_per_um3": {"400 to 700 nm": 12, "700 to 1350 nm": 4.2}, "mean_interband_ε2_from_800_to_2500_nm": 34}, "structure": {"cell": {"a": 5.297, "c": 8.545}, "sites": [["Zr", "4f", "1/3", "2/3", 0.0682], ["Zn", "2a", 0, 0, 0], ["Al", "6h", 0.8296, 0.6592, 0.25]], "relaxed_in": "r²SCAN", "starting_structure": "a calculated one from the Alexandria database"}, "ground_state": {"method": "r²SCAN", "program": "dft", "energy_above_hull_meV_per_atom": 16, "magnetic_order": "ferromagnetic", "kind_of_order_is_decided_in_this_method": false}, "notes_on_the_results": {"notes": ["The free electrons' plasma energy is 2.87 eV (2.6 across c and 3.4 along c). The plasmon is given for light polarised along c, where the crystal conducts best. That polarisation's ε₁ first rises through zero at 0.78 eV, but with an ε₂ of 40 that is too damped to count as a plasmon. The lowest zero that is sharp, or has little loss, is the plasmon at 16.19 eV.", "For light polarised along c, the ε₂ of the transitions between bands is already over 1 at 0.3 eV, the lowest energy that is looked at, so no onset is given. A clear window, in which it stays under 1 just above the plasmon, is looked for only where the plasmon lies under 5 eV.", "At 633 nm, by axis, ε is 7.6 + 26i across c and −2.1 + 20i along c.", "The absorption of a small sphere of it in water has no strong, clear peak between 0.5 and 5 eV, but rises to 41 μm² per μm³ by 5 eV. The sphere's plasmon needs ε₁ near −3.5 and a small ε₂.", "From 1.52 eV to 2.10 eV, ε₁ is negative for one polarisation and positive for another, and that is the widest of several such stretches. But to count as hyperbolic it has to be larger in size than ε₂ in both, and no such range is 0.05 eV wide. Within that stretch it comes nearest at 1.76 eV, where ε is 11 + 26i across c and −5.0 + 25i along c.", "The remaining notes are on the crystal's structure and ground state.", "The crystal lies 16 meV per atom above another structure of this formula, one from the Materials Project in space group R-3m.", "The magnetic order is undecided, since the lowest states are too close to rank with confidence. DFT often gives a metal weak moments that the real one lacks, so this one's may not be real."]}, "run_times": {"this_property": ["r²SCAN single point with independent-particle optics (12 atoms, 600 k-points, 128 bands, k·p interpolation between the k-points, spin-polarised): 45 s on 16 vCPUs (AMD EPYC)."]}}